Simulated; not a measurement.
{"formula": "AgInGeTe4", "space_group": "I-4", "property": "electric field gradients and quadrupole couplings", "method": {"name": "r²SCAN+rVV10", "program": "dft", "known_error": "In our tests on 74 crystals, 83 quadrupole couplings of various elements lay typically 10% from the measured ones, and within 25% four times in five, though small ones can be far off."}, "notes": ["The gradients are for atoms at rest. Vzz is the tensor's principal value of largest size. A coupling is the size of eQVzz/h, for the isotope's tabulated quadrupole moment Q (Stone, IAEA, INDC(NDS)-0833, 2021).", "Spin–orbit coupling is left out, which can move the gradients at and beside In and Te. In our tests it moved some heavy elements' by next to nothing, and Bi's in Bi₂Se₃ by over half.", "The remaining notes are on the crystal's structure and ground state.", "r²SCAN+rVV10 puts Cu's and Ag's filled d levels too high, so such a compound's gap is typically 0.6 to 1.1 eV too narrow, and can close.", "With spin–orbit coupling a gap in r²SCAN+rVV10 is usually too narrow, so it needn't be nearer the real one than the gap without."], "caution": "Some of these results are doubtful; see the notes after them.", "structure": {"cell": {"a": 6.145, "c": 11.901}, "sites": [["Ag", "2a", 0, 0, 0], ["In", "2c", 0, 0.5, 0.25], ["Ge", "2b", 0, 0, 0.5], ["Te", "8g", 0.2054, 0.2677, 0.6329]], "relaxed_in": "r²SCAN+rVV10", "starting_structure": "a guess, made by putting other elements into another crystal's structure, and relaxing or resizing it with learned potentials"}, "values": {"sites": {"Ag": {"Vzz_1e21_V_per_m2": 2.06, "asymmetry": 0.0}, "In": {"Vzz_1e21_V_per_m2": 2.87, "asymmetry": 0.0, "Vzz_axis": "along c", "isotope": "115In", "quadrupole_coupling_size_MHz": 53.5, "highest_NQR_line_MHz": 8.92}, "Ge": {"Vzz_1e21_V_per_m2": -0.026, "asymmetry": 0.0, "isotope": "73Ge", "quadrupole_coupling_size_MHz": 0.123, "highest_NQR_line_MHz": 0.021}, "Te": {"Vzz_1e21_V_per_m2": 39.9, "asymmetry": 1.0}}}, "ground_state": {"method": "r²SCAN+rVV10", "program": "dft", "energy_above_hull_meV_per_atom": 0, "magnetic_order": "none"}, "notes_on_the_results": {"notes": ["By Löwdin's projections, In's p orbital along the axis of Vzz holds 0.58 electrons, and the two across it 0.60 each on average. These counts move charge from anions to cations, so they compare only between sites with like neighbours, and to about 0.03 electron. In our tests an imbalance of under 0.2 electron followed the gradient poorly.", "Where the asymmetry is near 1, Vzz's sign and axis say little."]}, "run_times": {"this_property": ["r²SCAN+rVV10 single point with electric field gradients (7 atoms, 200 k-points): 35 s on 4 vCPUs (AMD EPYC).", "r²SCAN+rVV10 single point (7 atoms, 200 k-points): 43 s on 4 vCPUs (AMD EPYC).", "Together these used 5.2 vCPU-minutes."]}}